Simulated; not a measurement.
{"formula": "C44H30N4", "space_group": "P-1", "property": "electric field gradients and quadrupole couplings", "method": {"name": "r²SCAN+rVV10", "program": "dft", "known_error": "In our tests on 74 crystals, 83 quadrupole couplings of various elements lay typically 10% from the measured ones, and within 25% four times in five, though small ones can be far off."}, "notes": ["The gradients are for atoms at rest. Vzz is the tensor's principal value of largest size. A coupling is the size of eQVzz/h, for the isotope's tabulated quadrupole moment Q (Stone, IAEA, INDC(NDS)-0833, 2021). A site's number counts its element's sites in the structure's order.", "Our tests had no ²H, and no ¹⁴N in a molecule. Where water or a CH₃, NH₃ or NH₄ group turns, a measured coupling is an average, and can be far smaller."], "caution": "The crystal's structure or ground state is in some doubt; see the notes after the results.", "structure": {"cell": {"a": 6.344, "b": 10.25, "c": 11.969, "alpha": 93.02, "beta": 100.18, "gamma": 101.14}, "sites": [["C", "2i", 0.0238, 0.3078, 0.0559], ["C", "2i", 0.0188, 0.2885, 0.7096], ["C", "2i", 0.0328, 0.8361, 0.5813], ["C", "2i", 0.0481, 0.7621, 0.0509], ["C", "2i", 0.0619, 0.8092, 0.4691], ["C", "2i", 0.1001, 0.2841, 0.6128], ["C", "2i", 0.1079, 0.6171, 0.8998], ["C", "2i", 0.1521, 0.2502, 0.3805], ["C", "2i", 0.1719, 0.3891, 0.3885], ["C", "2i", 0.1621, 0.951, 0.7803], ["C", "2i", 0.1721, 0.9324, 0.6625], ["C", "2i", 0.1909, 0.8043, 0.3132], ["C", "2i", 0.2507, 0.7553, 0.1169], ["C", "2i", 0.311, 0.6114, 0.9634], ["C", "2i", 0.3071, 0.1958, 0.3346], ["C", "2i", 0.3435, 0.4713, 0.3526], ["C", "2i", 0.3271, 0.8268, 0.2322], ["C", "2i", 0.3422, 0.0438, 0.8325], ["C", "2i", 0.381, 0.6789, 0.0714], ["C", "2i", 0.4774, 0.2779, 0.2975], ["C", "2i", 0.4963, 0.4156, 0.3067], ["C", "2i", 0.468, 0.0861, 0.7484], ["H", "2i", 0.0522, 0.1768, 0.9155], ["H", "2i", 0.0499, 0.4324, 0.4218], ["H", "2i", 0.0509, 0.564, 0.8158], ["H", "2i", 0.0377, 0.8959, 0.8201], ["H", "2i", 0.0916, 0.3482, 0.7888], ["H", "2i", 0.182, 0.3029, 0.1057], ["H", "2i", 0.2552, 0.3366, 0.5975], ["H", "2i", 0.2933, 0.0886, 0.3298], ["H", "2i", 0.3554, 0.5786, 0.3597], ["H", "2i", 0.4158, 0.5542, 0.9292], ["H", "2i", 0.389, 0.0775, 0.9219], ["H", "2i", 0.414, 0.0222, 0.5726], ["H", "2i", 0.3696, 0.5209, 0.7217], ["H", "2i", 0.4044, 0.7654, 0.739], ["H", "2i", 0.5381, 0.6727, 0.1219], ["N", "2i", 0.2363, 0.8629, 0.4223], ["N", "2i", 0.3577, 0.0176, 0.6468]], "relaxed_in": "r²SCAN+rVV10", "starting_structure": "a measured one from the Crystallography Open Database"}, "values": {"sites": {"C1": {"Vzz_1e21_V_per_m2": 3.07, "asymmetry": 0.09}, "C2": {"Vzz_1e21_V_per_m2": 2.42, "asymmetry": 0.56}, "C3": {"Vzz_1e21_V_per_m2": 2.13, "asymmetry": 0.27}, "C4": {"Vzz_1e21_V_per_m2": 2.77, "asymmetry": 0.2}, "C5": {"Vzz_1e21_V_per_m2": 2.14, "asymmetry": 0.74}, "C6": {"Vzz_1e21_V_per_m2": 2.69, "asymmetry": 0.45}, "C7": {"Vzz_1e21_V_per_m2": 3.05, "asymmetry": 0.09}, "C8": {"Vzz_1e21_V_per_m2": 2.42, "asymmetry": 0.57}, "C9": {"Vzz_1e21_V_per_m2": 2.74, "asymmetry": 0.21}, "C10": {"Vzz_1e21_V_per_m2": 2.56, "asymmetry": 0.44}, "C11": {"Vzz_1e21_V_per_m2": -2.48, "asymmetry": 0.21}, "C12": {"Vzz_1e21_V_per_m2": 2.1, "asymmetry": 0.73}, "C13": {"Vzz_1e21_V_per_m2": 2.43, "asymmetry": 0.53}, "C14": {"Vzz_1e21_V_per_m2": 2.95, "asymmetry": 0.18}, "C15": {"Vzz_1e21_V_per_m2": 2.97, "asymmetry": 0.12}, "C16": {"Vzz_1e21_V_per_m2": 2.99, "asymmetry": 0.12}, "C17": {"Vzz_1e21_V_per_m2": 2.0, "asymmetry": 0.31}, "C18": {"Vzz_1e21_V_per_m2": 2.37, "asymmetry": 0.47}, "C19": {"Vzz_1e21_V_per_m2": 2.69, "asymmetry": 0.24}, "C20": {"Vzz_1e21_V_per_m2": 3.07, "asymmetry": 0.07}, "C21": {"Vzz_1e21_V_per_m2": 2.88, "asymmetry": 0.21}, "C22": {"Vzz_1e21_V_per_m2": -2.45, "asymmetry": 0.23}, "H1": {"Vzz_1e21_V_per_m2": 2.85, "asymmetry": 0.06, "isotope": "2H", "quadrupole_coupling_size_MHz": 0.197, "highest_NQR_line_MHz": 0.151}, "H2": {"Vzz_1e21_V_per_m2": 2.87, "asymmetry": 0.06, "isotope": "2H", "quadrupole_coupling_size_MHz": 0.198, "highest_NQR_line_MHz": 0.151}, "H3": {"Vzz_1e21_V_per_m2": 2.88, "asymmetry": 0.06, "isotope": "2H", "quadrupole_coupling_size_MHz": 0.199, "highest_NQR_line_MHz": 0.152}, "H4": {"Vzz_1e21_V_per_m2": 2.99, "asymmetry": 0.05, "isotope": "2H", "quadrupole_coupling_size_MHz": 0.206, "highest_NQR_line_MHz": 0.158}, "H5": {"Vzz_1e21_V_per_m2": 3.0, "asymmetry": 0.05, "isotope": "2H", "quadrupole_coupling_size_MHz": 0.207, "highest_NQR_line_MHz": 0.158}, "H6": {"Vzz_1e21_V_per_m2": 2.84, "asymmetry": 0.05, "isotope": "2H", "quadrupole_coupling_size_MHz": 0.197, "highest_NQR_line_MHz": 0.15}, "H7": {"Vzz_1e21_V_per_m2": 2.99, "asymmetry": 0.05, "isotope": "2H", "quadrupole_coupling_size_MHz": 0.206, "highest_NQR_line_MHz": 0.158}, "H8": {"Vzz_1e21_V_per_m2": 2.85, "asymmetry": 0.06, "isotope": "2H", "quadrupole_coupling_size_MHz": 0.197, "highest_NQR_line_MHz": 0.151}, "H9": {"Vzz_1e21_V_per_m2": 2.85, "asymmetry": 0.06, "isotope": "2H", "quadrupole_coupling_size_MHz": 0.197, "highest_NQR_line_MHz": 0.151}, "H10": {"Vzz_1e21_V_per_m2": 2.88, "asymmetry": 0.06, "isotope": "2H", "quadrupole_coupling_size_MHz": 0.199, "highest_NQR_line_MHz": 0.153}, "H11": {"Vzz_1e21_V_per_m2": 2.98, "asymmetry": 0.05, "isotope": "2H", "quadrupole_coupling_size_MHz": 0.206, "highest_NQR_line_MHz": 0.157}, "H12": {"Vzz_1e21_V_per_m2": 3.39, "asymmetry": 0.11, "isotope": "2H", "quadrupole_coupling_size_MHz": 0.234, "highest_NQR_line_MHz": 0.182}, "H13": {"Vzz_1e21_V_per_m2": 2.92, "asymmetry": 0.06, "isotope": "2H", "quadrupole_coupling_size_MHz": 0.202, "highest_NQR_line_MHz": 0.154}, "H14": {"Vzz_1e21_V_per_m2": 2.87, "asymmetry": 0.06, "isotope": "2H", "quadrupole_coupling_size_MHz": 0.198, "highest_NQR_line_MHz": 0.152}, "H15": {"Vzz_1e21_V_per_m2": 2.87, "asymmetry": 0.07, "isotope": "2H", "quadrupole_coupling_size_MHz": 0.199, "highest_NQR_line_MHz": 0.152}, "N1": {"Vzz_1e21_V_per_m2": -6.54, "asymmetry": 0.49, "Vzz_axis": "at 52° to its shortest bond (to C)", "isotope": "14N", "quadrupole_coupling_size_MHz": 3.23, "highest_NQR_line_MHz": 2.82}, "N2": {"Vzz_1e21_V_per_m2": -5.79, "asymmetry": 0.39, "Vzz_axis": "at 87° to the line to its nearest atom, an H", "isotope": "14N", "quadrupole_coupling_size_MHz": 2.86, "highest_NQR_line_MHz": 2.43}}}, "ground_state": {"method": "r²SCAN+rVV10", "program": "dft", "energy_above_hull_meV_per_atom": 196, "magnetic_order": "none"}, "notes_on_the_results": {"notes": ["By Löwdin's projections, N1's p orbital along the axis of Vzz holds 1.56 electrons, and the two across it 1.21 each on average; N2's p orbital along the axis of Vzz holds 1.53 electrons, and the two across it 1.24 each on average. These counts move charge from anions to cations, so they compare only between sites with like neighbours, and to about 0.03 electron. In our tests such counts followed large changes of a gradient, but not always those of about 10%.", "The remaining notes are on the crystal's structure and ground state.", "Its volume ends 6% smaller than in the measured structure from which it began. The calculation leaves out thermal and zero-point expansion.", "In our tests on crystals of molecules, so narrow a gap in r²SCAN+rVV10 was typically 25 to 40% narrower than HSE06's, which may itself be too narrow."]}, "run_times": {"this_property": ["r²SCAN+rVV10 single point with electric field gradients (78 atoms, 60 k-points): 37 s on 16 vCPUs (Intel Xeon).", "r²SCAN+rVV10 single point (78 atoms, 60 k-points): 59 s on 16 vCPUs (Intel Xeon).", "Together these used 26 vCPU-minutes."]}}